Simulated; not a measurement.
{"formula": "CuCo11O16", "space_group": "P2/m", "property": "band gap and magnetic moments under pressure", "method": {"name": "r²SCAN+U (U = 2.3 eV on Co), from cells of slightly less and more volume with the shape and atoms relaxed, at 0 K", "program": "dft", "known_error": "In our tests of r²SCAN on nine mostly stiff crystals without moments, the gap's dE/d ln V was on average 1.0 eV from the measured one and its dE/dP 7 meV per GPa, though a soft crystal's error per GPa can be many times that, and those tests say nothing of a magnet's slopes."}, "notes": ["The remaining notes are on the crystal's structure and ground state.", "r²SCAN binds monovalent Cu in oxides too weakly against divalent Cu and the metal, by about 0.1 eV for each Cu atom in our test against measurement. So it makes Cu₂O unstable against CuO and Cu, though the real one is stable.", "r²SCAN+U can choose the wrong magnetic order, or give one to a crystal that really has none."], "caution": "Some of these results are doubtful; see the notes after them.", "structure": {"cell": {"a": 5.741, "b": 5.727, "c": 8.098, "beta": 90.27}, "sites": [["Cu", "1a", 0, 0, 0], ["Co", "1d", 0.5, 0, 0], ["Co", "1f", 0, 0.5, 0.5], ["Co", "1h", 0.5, 0.5, 0.5], ["Co", "2m", 0.249, 0, 0.376], ["Co", "2n", 0.2496, 0.5, 0.1257], ["Co", "4o", 0.2528, 0.2506, 0.7488], ["O", "2m", 0.0328, 0, 0.7566], ["O", "2m", 0.4746, 0, 0.7634], ["O", "2n", 0.0294, 0.5, 0.736], ["O", "2n", 0.4738, 0.5, 0.7352], ["O", "4o", 0.2505, 0.2789, 0.5134], ["O", "4o", 0.2577, 0.2271, 0.9842]], "relaxed_in": "r²SCAN+U (U = 2.3 eV on Co)", "starting_structure": "a calculated one from the Materials Project"}, "values": {"gap_slope_with_pressure_meV_per_GPa": -1.5, "gap_slope_with_log_volume_eV": 0.32, "least_direct_gap_slope_with_log_volume_eV": null, "log_moment_slope_with_log_volume": 1.19, "hydrostatic_bulk_modulus_GPa": 216}, "ground_state": {"method": "r²SCAN+U", "program": "dft", "energy_above_hull_meV_per_atom": 5, "band_gap_eV": 1.02, "magnetic_order": "antiferromagnetic"}, "notes_on_the_results": {"notes": ["With 2% less and more volume (steps of 0.02 in ln V), and the shape and atoms relaxed, in the same magnetic order, the pressure changes by +4.53 and −4.10 GPa, which is a bulk modulus of 216 GPa. Each 1% of volume changes a by 0.33%, b by 0.34% and c by 0.32%, and the angles too.", "The r²SCAN+U gap changes by −6 meV when squeezed and by +7 meV when stretched, so dE/d ln V is 0.32 eV and dE/dP is −1.5 meV per GPa.", "The least direct gap is given no slope, since the cell folds the bands of a smaller one.", "The integral of the spin density's size, which is 0.53 μB per atom, changes by −2.17% when squeezed and by +2.58% when stretched, so d ln m/d ln V is 1.19.", "A slope of under 1 eV in the volume is within the method's error, so even its sign is unsure.", "The remaining notes are on the crystal's structure and ground state.", "One compound that might be among its lowest competing phases, Cu₅Co₁₉O₃₂ (structure by analogy, space group R3m, with 56 atoms in its primitive cell), went uncalculated, so the energy above the hull may be too low.", "In rougher runs, whose k-points may differ, another magnetic order lies only 3.0 meV per magnetic atom above the one that is given, and has a gap in r²SCAN+U that is about 0.3 eV narrower.", "The crystal has moments on Cu, which has no U, and in our tests on such compounds the gap in r²SCAN+U was typically a third of HSE06's."]}, "run_times": {"this_property": ["r²SCAN+U relaxation in a fixed cell, 7 runs (56 atoms, 80 k-points, spin-polarised): from 1.9 min (2 steps) to 13 min (4 steps) on 16 vCPUs, summing to 47 min.", "r²SCAN+U single point with band energies, 3 runs (56 atoms, 80 k-points, spin-polarised): from 1.8 min to 3.1 min (both of those: bands at 26 k-points) on 16 vCPUs (Intel Xeon), summing to 6.9 min.", "Together these used 14 vCPU-hours."]}}